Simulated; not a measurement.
{"material": "AuCu₃ on H-terminated diamond(111)", "family": "contacts to diamond", "design": {"semiconductor": "diamond", "face": "(111)", "contact": "AuCu3", "termination": "H"}, "name": "AuCu₃ on H-terminated diamond(111)", "semiconductor": "diamond", "semiconductor_face": "(111)", "contact": "AuCu3", "contact_structure": "relaxed from COD 9013496", "contact_space_group": "Pm-3m", "spin": "none, so any magnetic order is left out", "terminating_element": "H", "segregated_element": null, "method": "Periodic cells of alternating semiconductor and contact, each with two interfaces and its own orientation of the contact, which takes the strain. The learned potential PET-MAD chose each cell's endings and arrangement. Our DFT code then relaxed all but the semiconductor's middle in r²SCAN (PAW, 480 eV). A barrier joins r²SCAN's Fermi level to the bulk's HSE06 band edges through the electrostatic potential in that middle, with spin–orbit coupling in the valence edge. It and the interface energy are means of the cell's two interfaces. The interface energy is against the bulk semiconductor and the strained contact, whose strain energy is the learned potential's, at the chemical potentials given, which are in the middle of any range that is left free, and against the pure element for any added atoms. That with no reservoir has each cell at the potentials that favour it least, of those that the two crystals allow. A relaxation has settled once its forces are under 0.12 eV/Å and the next step promises under 0.03 eV, or once they are under 0.35 eV/Å and two steps have gained under 0.03 eV.", "check_against_measurements": {"summary": "This method failed its comparison with measurements on such contacts. Against published hole barriers of 38 contacts on bare or terminated diamond, it was 0.62 eV off (root mean square), and 0.31 eV too high on average. The difference between two contacts or terminations was 0.66 eV off, which ties with the 0.67 eV of predicting none. Compounds and interface energies are unchecked. That comparison came before terminated faces were made to keep their order, and a rerun of most of those cases was no better. The calculated gap is 5.30 eV, against a measured 5.47 (as quoted by Baumann and Nemanich, Journal of Applied Physics 83, 2072, 1998). So these values are this method's, and aren't known to be a real contact's.", "properties": {}}, "notes": ["every interface is clean and at 0 K; the search lets the outer 3 to 4 Å of each crystal mix, which for a reactive metal can take up most or all of the contact, as that may be only 11 Å thick", "the search is short and can miss the lowest arrangement, and the barriers have no image lowering or band bending", "the k-mesh is shifted to leave out the zone's centre, so states at a band's very edge aren't sampled; a negative barrier means that the Fermi level lies in the band, and its size is rough", "VASP supplied the band edges' small steps from the k-mesh to the true extrema, and the spin–orbit shift", "each face has one terminating atom for each of its outer atoms, and the search favoured arrangements that keep that layer on it under the contact"], "caution": "Some of these results are doubtful; see the notes after them.", "electron_barrier_eV": 4.78, "hole_barrier_eV": 0.51, "hse06_band_gap_eV": 5.3, "interface_energy_J_per_m2": 0.1, "interface_energy_with_no_reservoir_J_per_m2": 0.1, "values_are": "means over the cells", "cells_without_a_result": 0, "barrier_standard_error_eV": 0.1, "barrier_standard_error_is": "from the 0.14 eV by which such a contact's cells usually scatter", "chemical_potentials_against_the_elements_eV": {"C": 0.0, "Au": -0.08, "Cu": -0.03}, "cells": [{"contact_face": "(111)", "contact_strains_percent": [-4.7, -4.7], "area_angstrom2": 22.0, "formula": "C72H8Au6Cu18", "electron_barrier_eV": 4.8, "hole_barrier_eV": 0.5, "interface_energy_J_per_m2": 0.1, "k_mesh": [6, 6, 1], "largest_force_eV_per_angstrom": 0.186, "relaxation_settled": true, "thickest_mixed_layer_angstrom": 0.0, "contact_atoms": 24, "contact_atoms_over_3.6_angstrom_from_the_semiconductors": 24, "structure_from_the_learned_potential": {"lattice_angstrom": [[5.035, 0.0, 0.0], [-2.518, 4.361, 0.0], [1.254, -0.716, 36.215]], "species": ["Au", "Cu", "Cu", "Cu", "Cu", "Cu", "Cu", "Au", "H", "H", "H", "H", "C", "C", "C", "C", "C", "C", "C", "C", "C", "C", "C", "C", "C", "C", "C", "C", "C", "C", "C", "C", "C", "C", "C", "C", "C", "C", "C", "C", "C", "C", "C", "C", "C", "C", "C", "C", "C", "C", "C", "C", "C", "C", "C", "C", "C", "C", "C", "C", "C", "C", "C", "C", "C", "C", "C", "C", "C", "C", "C", "C", "C", "C", "C", "C", "C", "C", "C", "C", "C", "C", "C", "C", "H", "H", "H", "H", "Au", "Cu", "Cu", "Cu", "Cu", "Cu", "Cu", "Au", "Cu", "Cu", "Cu", "Au", "Cu", "Cu", "Cu", "Au"], "cartesian_positions_angstrom": [[3.115, 1.089, -14.767], [1.86, 3.273, -14.717], [-0.669, 3.274, -14.719], [0.597, 1.084, -14.717], [-0.646, 1.834, -12.532], [0.597, 3.986, -12.529], [1.84, 1.833, -12.53], [-1.921, 4.005, -12.369], [0.004, 2.914, -9.553], [1.263, 0.731, -9.554], [3.784, 0.723, -9.553], [2.523, 2.909, -9.556], [0.002, 2.91, -8.451], [1.259, 0.728, -8.453], [2.521, 2.905, -8.455], [3.781, 0.729, -8.452], [-1.257, 3.635, -7.967], [2.52, 1.451, -7.966], [1.262, 3.635, -7.966], [0.003, 1.456, -7.965], [2.519, 1.45, -6.42], [1.263, 3.633, -6.419], [-1.255, 3.633, -6.423], [0.003, 1.453, -6.42], [2.522, -0.004, -5.903], [1.262, 2.179, -5.904], [3.779, 2.178, -5.907], [-2.514, 4.361, -5.905], [-0.0, -0.001, -4.362], [1.259, 2.177, -4.36], [-1.259, 2.18, -4.363], [2.518, -0.002, -4.363], [1.26, 0.723, -3.85], [0.001, 2.906, -3.853], [3.776, 0.725, -3.852], [2.516, 2.907, -3.852], [1.259, 0.727, -2.313], [0.0, 2.907, -2.313], [3.777, 0.727, -2.313], [2.518, 2.907, -2.313], [2.518, 1.454, -1.799], [1.259, 3.634, -1.799], [0.0, 1.454, -1.799], [-1.259, 3.634, -1.799], [2.518, 1.454, -0.257], [1.259, 3.634, -0.257], [0.0, 1.454, -0.257], [-1.259, 3.634, -0.257], [-1.259, 2.18, 0.257], [-2.518, 4.361, 0.257], [1.259, 2.18, 0.257], [0.0, 4.361, 0.257], [-1.259, 2.18, 1.799], [-2.518, 4.361, 1.799], [1.259, 2.18, 1.799], [0.0, 4.361, 1.799], [0.0, 2.907, 2.313], [1.259, 0.727, 2.313], [2.518, 2.907, 2.313], [3.777, 0.727, 2.313], [-0.0, 2.906, 3.85], [1.26, 0.729, 3.851], [2.517, 2.903, 3.852], [3.773, 0.726, 3.853], [-0.002, 1.453, 4.367], [2.518, 1.45, 4.368], [1.258, 3.634, 4.365], [-1.258, 3.635, 4.366], [-1.258, 3.63, 5.909], [-0.0, 1.448, 5.909], [1.26, 3.628, 5.908], [2.52, 1.448, 5.904], [1.26, 2.172, 6.418], [2.52, -0.004, 6.421], [3.778, 2.173, 6.42], [-2.519, 4.358, 6.423], [1.262, 2.176, 7.966], [0.002, 4.361, 7.966], [-0.001, -0.003, 7.968], [-1.26, 2.177, 7.966], [1.258, 0.723, 8.452], [2.518, 2.906, 8.448], [-0.001, 2.906, 8.451], [3.777, 0.726, 8.451], [1.255, 0.724, 9.552], [2.514, 2.904, 9.548], [0.004, 2.905, 9.552], [3.772, 0.729, 9.552], [1.858, 1.813, 12.403], [-0.66, 1.831, 12.572], [0.582, 3.983, 12.572], [-1.903, 3.984, 12.573], [0.599, 2.542, 14.756], [1.853, 0.371, 14.755], [3.105, 2.54, 14.756], [4.371, 0.363, 14.806], [3.107, 1.097, 17.015], [1.852, 3.272, 17.017], [0.595, 1.096, 17.017], [-0.665, 3.274, 17.0], [-1.923, 4.003, 19.239], [-0.666, 1.828, 19.239], [0.589, 4.002, 19.239], [1.852, 1.824, 19.254]]}, "structure_relaxed_in_r2scan": {"lattice_angstrom": [[5.035, 0.0, 0.0], [-2.518, 4.361, 0.0], [1.318, -0.761, 36.19]], "species": ["Au", "Cu", "Cu", "Cu", "Cu", "Cu", "Cu", "Au", "H", "H", "H", "H", "C", "C", "C", "C", "C", "C", "C", "C", "C", "C", "C", "C", "C", "C", "C", "C", "C", "C", "C", "C", "C", "C", "C", "C", "C", "C", "C", "C", "C", "C", "C", "C", "C", "C", "C", "C", "C", "C", "C", "C", "C", "C", "C", "C", "C", "C", "C", "C", "C", "C", "C", "C", "C", "C", "C", "C", "C", "C", "C", "C", "C", "C", "C", "C", "C", "C", "C", "C", "C", "C", "C", "C", "H", "H", "H", "H", "Au", "Cu", "Cu", "Cu", "Cu", "Cu", "Cu", "Au", "Cu", "Cu", "Cu", "Au", "Cu", "Cu", "Cu", "Au"], "cartesian_positions_angstrom": [[3.12, 1.089, -14.757], [1.864, 3.271, -14.705], [-0.661, 3.272, -14.698], [0.602, 1.085, -14.705], [-0.646, 1.829, -12.532], [0.596, 3.98, -12.532], [1.84, 1.828, -12.526], [-1.923, 4.0, -12.365], [-0.0, 2.904, -9.561], [1.262, 0.721, -9.563], [3.784, 0.725, -9.56], [2.527, 2.904, -9.558], [0.005, 2.904, -8.458], [1.265, 0.723, -8.46], [2.523, 2.903, -8.455], [3.782, 0.724, -8.457], [-1.253, 3.631, -7.972], [2.523, 1.448, -7.971], [1.264, 3.631, -7.97], [0.006, 1.45, -7.974], [2.52, 1.452, -6.423], [1.264, 3.632, -6.423], [-1.256, 3.632, -6.424], [0.004, 1.451, -6.426], [2.522, -0.003, -5.916], [1.262, 2.178, -5.909], [3.781, 2.177, -5.916], [-2.513, 4.36, -5.91], [0.0, -0.001, -4.367], [1.26, 2.18, -4.366], [-1.256, 2.18, -4.372], [2.522, -0.0, -4.373], [1.263, 0.724, -3.857], [0.002, 2.908, -3.855], [3.778, 0.727, -3.854], [2.521, 2.905, -3.854], [1.259, 0.727, -2.313], [0.0, 2.907, -2.313], [3.777, 0.727, -2.313], [2.518, 2.907, -2.313], [2.518, 1.454, -1.799], [1.259, 3.634, -1.799], [0.0, 1.454, -1.799], [-1.259, 3.634, -1.799], [2.518, 1.454, -0.257], [1.259, 3.634, -0.257], [0.0, 1.454, -0.257], [-1.259, 3.634, -0.257], [-1.259, 2.18, 0.257], [-2.518, 4.361, 0.257], [1.259, 2.18, 0.257], [0.0, 4.361, 0.257], [-1.259, 2.18, 1.799], [-2.518, 4.361, 1.799], [1.259, 2.18, 1.799], [0.0, 4.361, 1.799], [0.0, 2.907, 2.313], [1.259, 0.727, 2.313], [2.518, 2.907, 2.313], [3.777, 0.727, 2.313], [-0.0, 2.906, 3.856], [1.258, 0.725, 3.856], [2.519, 2.904, 3.854], [3.778, 0.724, 3.856], [0.001, 1.452, 4.367], [2.519, 1.451, 4.369], [1.261, 3.63, 4.367], [-1.259, 3.631, 4.37], [-1.258, 3.63, 5.914], [0.002, 1.448, 5.91], [1.26, 3.63, 5.91], [2.518, 1.449, 5.912], [1.261, 2.176, 6.424], [2.52, -0.003, 6.422], [3.777, 2.175, 6.421], [-2.517, 4.356, 6.428], [1.26, 2.175, 7.972], [0.001, 4.354, 7.972], [0.001, -0.007, 7.975], [-1.258, 2.175, 7.97], [1.26, 0.72, 8.458], [2.52, 2.9, 8.458], [0.001, 2.901, 8.465], [3.778, 0.721, 8.456], [1.267, 0.722, 9.562], [2.518, 2.897, 9.562], [0.003, 2.904, 9.568], [3.771, 0.72, 9.56], [1.839, 1.826, 12.4], [-0.68, 1.846, 12.569], [0.562, 3.997, 12.569], [-1.924, 3.998, 12.563], [0.573, 2.558, 14.738], [1.827, 0.384, 14.742], [3.082, 2.558, 14.742], [4.345, 0.38, 14.795], [3.121, 1.087, 17.017], [1.862, 3.262, 17.002], [0.608, 1.09, 17.002], [-0.656, 3.268, 16.99], [-1.899, 3.986, 19.21], [-0.64, 1.812, 19.228], [0.614, 3.984, 19.228], [1.878, 1.806, 19.238]]}}, {"contact_face": "(111)", "contact_strains_percent": [-4.7, -4.7], "area_angstrom2": 22.0, "formula": "C80H8Au6Cu18", "electron_barrier_eV": 4.77, "hole_barrier_eV": 0.53, "interface_energy_J_per_m2": 0.1, "rough_electron_barriers_at_the_semiconductors_upper_and_lower_faces_from_the_field_in_its_middle_eV": [4.85, 4.69], "k_mesh": [6, 6, 1], "largest_force_eV_per_angstrom": 0.252, "relaxation_settled": true, "thickest_mixed_layer_angstrom": 0.0, "contact_atoms": 24, "contact_atoms_over_3.6_angstrom_from_the_semiconductors": 24, "structure_from_the_learned_potential": {"lattice_angstrom": [[5.035, 0.0, 0.0], [-2.518, 4.361, 0.0], [3.224, -1.915, 38.27]], "species": ["Au", "Cu", "Cu", "Cu", "Cu", "Cu", "Cu", "Au", "H", "H", "H", "H", "C", "C", "C", "C", "C", "C", "C", "C", "C", "C", "C", "C", "C", "C", "C", "C", "C", "C", "C", "C", "C", "C", "C", "C", "C", "C", "C", "C", "C", "C", "C", "C", "C", "C", "C", "C", "C", "C", "C", "C", "C", "C", "C", "C", "C", "C", "C", "C", "C", "C", "C", "C", "C", "C", "C", "C", "C", "C", "C", "C", "C", "C", "C", "C", "C", "C", "C", "C", "C", "C", "C", "C", "C", "C", "C", "C", "C", "C", "C", "C", "H", "H", "H", "H", "Au", "Cu", "Cu", "Cu", "Cu", "Cu", "Cu", "Au", "Cu", "Cu", "Cu", "Au", "Cu", "Cu", "Cu", "Au"], "cartesian_positions_angstrom": [[1.249, 2.989, -16.822], [-0.006, 0.807, -16.772], [-1.27, 2.996, -16.774], [2.5, 0.805, -16.774], [-0.027, 2.254, -14.585], [2.524, 2.253, -14.587], [3.766, 0.1, -14.586], [1.249, 0.083, -14.424], [1.262, 2.174, -11.603], [2.524, 4.361, -11.601], [3.783, 2.187, -11.601], [0.006, 4.363, -11.597], [1.26, 2.182, -10.502], [2.521, 4.362, -10.5], [3.78, 2.18, -10.5], [0.005, 4.361, -10.496], [2.521, 2.908, -10.017], [3.78, 0.727, -10.018], [0.002, 2.908, -10.018], [1.263, 0.727, -10.018], [2.52, 2.907, -8.472], [3.778, 0.726, -8.474], [0.001, 2.906, -8.474], [1.26, 0.725, -8.472], [-1.257, 3.634, -7.961], [1.26, 3.632, -7.956], [0.004, 1.452, -7.956], [2.517, 1.452, -7.958], [1.259, 3.638, -6.416], [-1.257, 3.638, -6.42], [0.001, 1.459, -6.417], [2.517, 1.459, -6.417], [0.0, 0.006, -5.907], [2.52, 0.005, -5.903], [-1.258, 2.183, -5.905], [1.258, 2.184, -5.905], [-1.258, 2.18, -4.365], [0.0, 4.359, -4.364], [0.002, -0.001, -4.364], [1.258, 2.18, -4.363], [1.262, 0.726, -3.848], [-0.003, 2.907, -3.85], [3.777, 0.727, -3.853], [2.52, 2.904, -3.849], [1.259, 0.727, -2.313], [0.0, 2.907, -2.313], [3.777, 0.727, -2.313], [2.518, 2.907, -2.313], [2.518, 1.454, -1.799], [1.259, 3.634, -1.799], [0.0, 1.454, -1.799], [-1.259, 3.634, -1.799], [2.518, 1.454, -0.257], [1.259, 3.634, -0.257], [0.0, 1.454, -0.257], [-1.259, 3.634, -0.257], [-1.259, 2.18, 0.257], [-2.518, 4.361, 0.257], [1.259, 2.18, 0.257], [0.0, 4.361, 0.257], [-1.259, 2.18, 1.799], [-2.518, 4.361, 1.799], [1.259, 2.18, 1.799], [0.0, 4.361, 1.799], [0.0, 2.907, 2.313], [1.259, 0.727, 2.313], [2.518, 2.907, 2.313], [3.777, 0.727, 2.313], [-0.002, 2.906, 3.851], [1.258, 0.727, 3.856], [2.516, 2.907, 3.843], [3.775, 0.728, 3.849], [1.257, 3.632, 4.365], [2.516, 1.456, 4.364], [-1.263, 3.631, 4.358], [-0.0, 1.455, 4.363], [-1.264, 3.64, 5.903], [-0.006, 1.461, 5.906], [1.255, 3.641, 5.902], [2.515, 1.46, 5.903], [-0.003, 4.367, 6.415], [1.255, 2.189, 6.42], [-2.524, 4.367, 6.418], [-1.264, 2.187, 6.423], [1.254, 2.185, 7.964], [2.514, 0.002, 7.959], [-1.261, 2.185, 7.963], [2.514, 4.365, 7.96], [2.515, 2.912, 8.45], [3.773, 0.73, 8.447], [-0.004, 2.911, 8.447], [1.255, 0.729, 8.444], [2.516, 2.915, 9.552], [3.771, 0.725, 9.548], [-0.002, 2.909, 9.548], [1.259, 0.724, 9.546], [-0.555, 3.991, 12.404], [1.963, 3.972, 12.57], [0.719, 1.819, 12.571], [3.205, 1.82, 12.571], [1.959, 1.074, 14.754], [0.693, 3.265, 14.755], [-1.813, 3.264, 14.756], [-0.558, 1.08, 14.805], [-0.561, 2.536, 17.015], [3.212, 0.349, 17.015], [0.7, 0.35, 17.017], [1.957, 2.532, 17.0], [1.955, 3.981, 19.237], [0.699, 1.805, 19.238], [3.21, 1.806, 19.239], [-0.562, 3.984, 19.254]]}, "structure_relaxed_in_r2scan": {"lattice_angstrom": [[5.035, 0.0, 0.0], [-2.518, 4.361, 0.0], [3.168, -1.874, 38.211]], "species": ["Au", "Cu", "Cu", "Cu", "Cu", "Cu", "Cu", "Au", "H", "H", "H", "H", "C", "C", "C", "C", "C", "C", "C", "C", "C", "C", "C", "C", "C", "C", "C", "C", "C", "C", "C", "C", "C", "C", "C", "C", "C", "C", "C", "C", "C", "C", "C", "C", "C", "C", "C", "C", "C", "C", "C", "C", "C", "C", "C", "C", "C", "C", "C", "C", "C", "C", "C", "C", "C", "C", "C", "C", "C", "C", "C", "C", "C", "C", "C", "C", "C", "C", "C", "C", "C", "C", "C", "C", "C", "C", "C", "C", "C", "C", "C", "C", "H", "H", "H", "H", "Au", "Cu", "Cu", "Cu", "Cu", "Cu", "Cu", "Au", "Cu", "Cu", "Cu", "Au", "Cu", "Cu", "Cu", "Au"], "cartesian_positions_angstrom": [[1.238, 2.987, -16.803], [-0.017, 0.804, -16.744], [-1.28, 2.991, -16.752], [2.493, 0.804, -16.752], [-0.033, 2.247, -14.579], [2.516, 2.248, -14.572], [3.76, 0.096, -14.579], [1.244, 0.075, -14.413], [1.257, 2.18, -11.619], [2.518, 4.365, -11.619], [3.78, 2.188, -11.626], [0.001, 4.363, -11.615], [1.257, 2.182, -10.516], [2.518, 4.365, -10.516], [3.778, 2.184, -10.524], [-0.0, 4.363, -10.512], [2.52, 2.908, -10.034], [3.776, 0.732, -10.032], [-0.002, 2.909, -10.028], [1.26, 0.728, -10.029], [2.518, 2.908, -8.483], [3.779, 0.724, -8.483], [0.005, 2.907, -8.478], [1.26, 0.729, -8.479], [-1.257, 3.632, -7.972], [1.264, 3.634, -7.963], [0.0, 1.453, -7.968], [2.523, 1.454, -7.972], [1.26, 3.634, -6.421], [-1.257, 3.634, -6.428], [0.001, 1.453, -6.426], [2.521, 1.452, -6.43], [0.002, -0.001, -5.909], [2.518, -0.001, -5.911], [-1.257, 2.18, -5.912], [1.261, 2.178, -5.914], [-1.258, 2.181, -4.372], [0.0, 4.362, -4.37], [-0.0, 0.002, -4.367], [1.258, 2.183, -4.372], [1.261, 0.728, -3.858], [-0.001, 2.909, -3.858], [3.776, 0.729, -3.858], [2.52, 2.907, -3.858], [1.259, 0.727, -2.313], [0.0, 2.907, -2.313], [3.777, 0.727, -2.313], [2.518, 2.907, -2.313], [2.518, 1.454, -1.799], [1.259, 3.634, -1.799], [0.0, 1.454, -1.799], [-1.259, 3.634, -1.799], [2.518, 1.454, -0.257], [1.259, 3.634, -0.257], [0.0, 1.454, -0.257], [-1.259, 3.634, -0.257], [-1.259, 2.18, 0.257], [-2.518, 4.361, 0.257], [1.259, 2.18, 0.257], [0.0, 4.361, 0.257], [-1.259, 2.18, 1.799], [-2.518, 4.361, 1.799], [1.259, 2.18, 1.799], [0.0, 4.361, 1.799], [0.0, 2.907, 2.313], [1.259, 0.727, 2.313], [2.518, 2.907, 2.313], [3.777, 0.727, 2.313], [0.002, 2.907, 3.858], [1.259, 0.728, 3.857], [2.519, 2.908, 3.859], [3.778, 0.726, 3.858], [1.262, 3.634, 4.372], [2.52, 1.453, 4.371], [-1.256, 3.634, 4.369], [0.002, 1.453, 4.371], [-1.256, 3.63, 5.913], [0.003, 1.449, 5.914], [1.261, 3.634, 5.915], [2.52, 1.451, 5.914], [0.002, 4.358, 6.429], [1.262, 2.178, 6.425], [-2.513, 4.356, 6.428], [-1.256, 2.176, 6.424], [1.258, 2.175, 7.976], [2.518, -0.005, 7.98], [-1.258, 2.176, 7.975], [2.518, 4.357, 7.978], [2.519, 2.902, 8.461], [3.778, 0.724, 8.467], [0.0, 2.901, 8.463], [1.259, 0.721, 8.462], [2.524, 2.903, 9.564], [3.778, 0.727, 9.57], [-0.004, 2.897, 9.565], [1.258, 0.718, 9.565], [-0.545, 3.973, 12.38], [1.974, 3.953, 12.546], [0.732, 1.802, 12.547], [3.218, 1.8, 12.54], [1.984, 1.055, 14.72], [0.72, 3.242, 14.714], [-1.79, 3.242, 14.72], [-0.534, 1.059, 14.772], [-0.571, 2.539, 16.978], [3.201, 0.35, 16.978], [0.688, 0.353, 16.993], [1.947, 2.533, 16.967], [1.931, 3.99, 19.204], [0.677, 1.818, 19.204], [3.19, 1.815, 19.187], [-0.587, 3.995, 19.214]]}}], "notes_on_the_results": {"notes": ["at hole barriers under 0.59 eV the Fermi level is inside r²SCAN's own valence band, whose holes may hold the barrier up"]}, "run_times": ["structure search with the learned potential PET-MAD, 2 runs (104 to 112 atoms): 614 to 811 s each on 16 vCPUs (AMD EPYC, Intel Xeon).", "r²SCAN relaxation in our DFT code, 2 runs (104 to 112 atoms): 145 to 169 s each on 16 vCPUs (AMD EPYC).", "r²SCAN single point in our DFT code, 2 runs (104 to 112 atoms): 232 to 367 s each on 16 vCPUs (AMD EPYC, Intel Xeon)."]}